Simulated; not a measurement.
{"formula": "NaFe3O5", "space_group": "Pnnm", "property": "electric field gradients and quadrupole couplings", "method": {"name": "r²SCAN+U (U = 2.5 eV on Fe)", "program": "dft", "known_error": "In our tests on 74 crystals, none a known magnet or with a U, 83 quadrupole couplings lay typically 10% from the measured ones, but small ones can be far off, and in four salts with nearly degenerate d orbitals Fe's Mössbauer splittings were mostly 1.6 to 3 times too large."}, "notes": ["The gradients are for atoms at rest. Vzz is the tensor's principal value of largest size. A coupling is the size of eQVzz/h, for the isotope's tabulated quadrupole moment Q (Stone, IAEA, INDC(NDS)-0833, 2021). A site's number counts its element's sites in the structure's order.", "The gradients are those of the magnetic state, whose order, uneven filling of the orbitals or slight distortion can give a site a gradient or an asymmetry that the structure's symmetry forbids. Where it makes a site's atoms differ, the largest is given. An NQR line leaves out the hyperfine field of that order, which would split it.", "The remaining notes are on the crystal's structure and ground state.", "In our tests on oxides, the gap in r²SCAN with a U missed measured ones by 0.5 eV on average, and was about as often too wide as too narrow.", "r²SCAN+U can choose the wrong magnetic order, or give one to a crystal that really has none."], "caution": "Some of these results are doubtful; see the notes after them.", "values": {"sites": {"Na": {"Vzz_1e21_V_per_m2": -1.07, "asymmetry": 0.91, "Vzz_axis": "towards a neighbouring O", "isotope": "23Na", "quadrupole_coupling_size_MHz": 2.69, "highest_NQR_line_MHz": 1.52}, "Fe1": {"Vzz_1e21_V_per_m2": -6.14, "asymmetry": 0.26}, "Fe2": {"Vzz_1e21_V_per_m2": -6.45, "asymmetry": 0.25}, "Fe3": {"Vzz_1e21_V_per_m2": 5.74, "asymmetry": 0.59}, "Fe4": {"Vzz_1e21_V_per_m2": -6.78, "asymmetry": 0.11}, "O1": {"Vzz_1e21_V_per_m2": 3.14, "asymmetry": 0.66, "isotope": "17O", "quadrupole_coupling_size_MHz": 1.94, "highest_NQR_line_MHz": 0.544}, "O2": {"Vzz_1e21_V_per_m2": -3.61, "asymmetry": 0.66, "isotope": "17O", "quadrupole_coupling_size_MHz": 2.24, "highest_NQR_line_MHz": 0.626}, "O3": {"Vzz_1e21_V_per_m2": -3.7, "asymmetry": 0.76, "isotope": "17O", "quadrupole_coupling_size_MHz": 2.29, "highest_NQR_line_MHz": 0.63}, "O4": {"Vzz_1e21_V_per_m2": -2.04, "asymmetry": 0.45, "isotope": "17O", "quadrupole_coupling_size_MHz": 1.26, "highest_NQR_line_MHz": 0.365}, "O5": {"Vzz_1e21_V_per_m2": -4.1, "asymmetry": 0.35, "isotope": "17O", "quadrupole_coupling_size_MHz": 2.54, "highest_NQR_line_MHz": 0.745}}}, "structure": {"cell": {"a": 10.299, "b": 12.552, "c": 3.015}, "sites": [["Na", "4g", 0.0205, 0.2381, 0], ["Fe", "2a", 0, 0, 0], ["Fe", "2d", 0, 0.5, 0.5], ["Fe", "4g", 0.2213, 0.6194, 0], ["Fe", "4g", 0.2612, 0.3628, 0], ["O", "4g", 0.1269, 0.4632, 0], ["O", "4g", 0.1641, 0.0797, 0], ["O", "4g", 0.2748, 0.7739, 0], ["O", "4g", 0.4118, 0.141, 0], ["O", "4g", 0.4328, 0.4029, 0]], "relaxed_in": "r²SCAN+U (U = 2.5 eV on Fe)", "starting_structure": "a calculated one from the Materials Project"}, "ground_state": {"method": "r²SCAN+U", "program": "dft", "energy_above_hull_meV_per_atom": 17, "magnetic_order": "antiferromagnetic"}, "notes_on_the_results": {"notes": ["Where the asymmetry is near 1, Vzz's sign and axis say little.", "The remaining notes are on the crystal's structure and ground state.", "The crystal's relaxation moved far from the starting structure."]}, "run_times": {"this_property": ["r²SCAN+U single point with electric field gradients (36 atoms, 108 k-points, spin-polarised): 63 s on 16 vCPUs (AMD EPYC)."]}}